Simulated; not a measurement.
{"formula": "RaSrPdO2F2", "space_group": "I4mm", "property": "relaxed structure and formation energy", "method": {"name": "r²SCAN", "program": "dft", "known_error": "On oxides and halides in our tests, it missed measured formation enthalpies by 0.07 eV per atom and volumes by 1% on average."}, "notes": ["A learned potential took the relaxation's first steps, and DFT finished it. No distortion of lower symmetry was looked for, except any that an order of spins or orbitals brings, so the crystal may be unstable against one.", "The values with spin–orbit coupling rest on a further run, with no atom moved. All the others leave it out.", "The hull is built from a list of measured and predicted phases of these elements, in the same method. Most of those were relaxed by a learned potential and then loosely by DFT, which in a few left the potential's cell as it was.", "In our tests the cohesive energies of 22 transition metals missed by 0.4 eV per atom on average, and a compound carries its elements' errors in proportion.", "The states at the Fermi level are averaged over about 0.1 eV.", "Our list of phases has no other structure of this formula, so none was compared.", "Nearly all the compounds of Ra from which the hull is built are copies of like elements' compounds, so a missing competing phase is likelier than usual.", "Radium has no stable isotope, so this crystal is radioactive."], "structure": {"cell": {"a": 4.11, "c": 13.838}, "sites": [["Ra", "2a", 0, 0, 0], ["Sr", "2a", 0, 0, 0.2706], ["Pd", "2a", 0, 0, 0.6384], ["O", "4b", 0, 0.5, 0.1512], ["F", "4b", 0, 0.5, 0.3751]], "relaxed_in": "r²SCAN", "before_relaxation": {"source": "a guess, made by putting other elements into another crystal's structure, with its cell estimated from like compounds, by learned potentials and a fit to DFT's volumes", "space_group": "I4mm", "cell": {"a": 4.154, "c": 13.635}, "sites": [["Ra", "2a", 0, 0, 0], ["Sr", "2a", 0, 0, 0.265], ["Pd", "2a", 0, 0, 0.6456], ["O", "4b", 0, 0.5, 0.1378], ["F", "4b", 0, 0.5, 0.3711]]}}, "values": {"formation_energy_eV_per_atom": -2.739, "energy_above_hull_meV_per_atom": 88, "cohesive_energy_eV_per_atom": 4.85, "band_gap_eV": 0.0, "states_at_fermi_level_per_eV_per_atom": 0.26, "unenhanced_sommerfeld_coefficient_mJ_per_K2_per_mol_of_atoms": 0.6, "density_g_per_cm3": 6.96, "volume_Å3_per_atom": 16.7, "magnetic_order": "none", "formation_energy_with_spin_orbit_eV_per_atom": -2.74, "band_gap_with_spin_orbit_eV": 0.0, "dimensions_of_bonding": 3, "is_polar": true, "nearest_neighbours_Å": {"Pd–O": 2.06, "Sr–F": 2.51, "Ra–F": 2.69}, "neighbours": {"Ra": "4 F at 2.69 Å and 4 O at 2.93 Å [distorted RaF₄O₄ cube]", "Sr": "4 F at 2.51 Å and 4 O at 2.64 Å [SrF₄O₄ cube]", "Pd": "4 O at 2.06 Å [PdO₄ square]", "O": "2 Pd at 2.06 Å (170° apart), 2 Sr at 2.64 Å and 2 Ra at 2.93 Å", "F": "2 Sr at 2.51 Å and 2 Ra at 2.69 Å"}, "shortest_distances_of_other_pairs_Å": {"Sr–Pd": 3.43, "Ra–Pd": 3.48, "Ra–Sr": 3.74}, "lowest_mixture_of_other_formulas": [{"formula": "RaF2", "space_group": "Fm-3m", "share_of_atoms": 0.429, "formation_energy_eV_per_atom": -4.072}, {"formula": "Sr2PdO3", "space_group": "Immm", "share_of_atoms": 0.343, "formation_energy_eV_per_atom": -2.283, "structure_is_from": "the Materials Project"}, {"formula": "SrPd3O4", "space_group": "Pm-3n", "share_of_atoms": 0.229, "formation_energy_eV_per_atom": -1.309, "structure_is_from": "the Materials Project"}], "energy_above_that_mixture_meV_per_atom": 88}, "notes_on_the_results": {"notes": ["Through its 4 O and 4 F, Ra shares a face with 1 Sr, edges with 4 Ra, 4 Sr and 4 Pd, and corners with 4 Sr. Through its 4 O and 4 F, Sr shares a face with 1 Ra, edges with 4 Ra, 4 Sr and 4 Pd, and corners with 4 Ra. Through its 4 O, Pd shares edges with 4 Ra and 4 Sr, and corners with 4 Pd (Pd–O–Pd 170°).", "The formation energy is relative to bcc Ra, fcc Sr (ferromagnetic in r²SCAN, unlike the real metal; the moments lower that metal by about 8 meV per Sr atom), fcc Pd (ferromagnetic in r²SCAN, unlike the real metal; the moments lower that metal by about 10 meV per Pd atom), O₂ molecules and F₂ molecules.", "The relaxed crystal is itself among the listed phases, one built by analogy with a form of BaSrPdO₂F₂.", "No lower state came from starting with parallel or opposed spins.", "It has no gap, as the valence and conduction bands overlap, by at least 0.67 eV.", "With spin–orbit coupling it has no gap, as the valence and conduction bands overlap by at least 0.70 eV. Without it there is none, as they overlap by at least 0.67 eV. The two overlaps come from different k-points, so a change in them needn't all be the coupling's."]}, "run_times": {"relaxation_and_ground_state": ["The learned potential PET-MAD, first guess at the structure, which DFT may not use (7 atoms): 16 s on 4 vCPUs (AMD EPYC).", "r²SCAN single point, 10 runs: from 12 s (7 atoms, 147 k-points, light settings) to 3.5 min (14 atoms, 128 k-points, spin-polarised, light settings) on 4 vCPUs (Intel Xeon), summing to 9.4 min.", "r²SCAN single point (14 atoms, 144 k-points, spin-polarised, light settings): 37 s on 16 vCPUs (Intel Xeon).", "r²SCAN relaxation (7 atoms, 400 k-points, 16 steps): 5.0 min on 4 vCPUs (Intel Xeon).", "r²SCAN single point with band energies, 2 runs (7 atoms, 400 k-points): 42 s (bands at 24 k-points) and 48 s (bands at 172 k-points) on 4 vCPUs (Intel Xeon).", "r²SCAN single point with band energies (7 atoms, 400 k-points, bands at 544 k-points): 28 s on 16 vCPUs (Intel Xeon).", "r²SCAN single point with density of states (7 atoms, 147 k-points, 1,176-point k-mesh for the density of states): 28 s on 4 vCPUs (Intel Xeon).", "r²SCAN+SOC single point with density of states (7 atoms, 147 k-points, 1,176-point k-mesh for the density of states): 41 s on 16 vCPUs (Intel Xeon).", "r²SCAN+SOC single point with band energies (7 atoms, 147 k-points, bands at 10 k-points): 59 s on 4 vCPUs (Intel Xeon).", "Together these used 99 vCPU-minutes."]}}